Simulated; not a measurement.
{"formula": "LiBa2AuBi2", "space_group": "P-6m2", "property": "relaxed structure and formation energy", "method": {"name": "r²SCAN+rVV10", "program": "our DFT code"}, "notes": ["A learned potential took the relaxation's first steps, and DFT finished it. No distortion of lower symmetry was looked for, except any that an order of spins or orbitals brings, so the crystal may be unstable against one.", "The values with spin–orbit coupling rest on a further run, with no atom moved. All the others leave it out. In our tests on six compounds, our DFT code and VASP differed by 0.01 eV per atom on average in the coupling's effect on the formation energy.", "The hull is built from a list of measured and predicted phases of these elements, in the same method. Most of those were relaxed by a learned potential and then loosely by DFT, which in a few left the potential's cell as it was.", "In our tests the cohesive energies of 22 transition metals missed by 0.4 eV per atom on average, and a compound carries its elements' errors in proportion.", "Without spin–orbit coupling, which lowers free atoms of Tl, Pb, Bi and Po, the cohesive energy is too high.", "The states at the Fermi level are averaged over about 0.1 eV.", "A label such as Bi1 counts that element's sites, in the structure's order.", "The formation energy is relative to bcc Li, bcc Ba, fcc Au and rhombohedral Bi.", "Our list of phases has no other structure of this formula, so none was compared.", "Its two gaps alone don't show whether spin–orbit coupling has inverted the bands."], "structure": {"cell": {"a": 4.932, "c": 9.264}, "sites": [["Li", "1a", 0, 0, 0], ["Ba", "2h", "1/3", "2/3", 0.2523], ["Au", "1f", "2/3", "1/3", 0.5], ["Bi", "1b", 0, 0, 0.5], ["Bi", "1e", "2/3", "1/3", 0]], "relaxed_in": "r²SCAN+rVV10", "before_relaxation": {"source": "a calculated one from the Open Quantum Materials Database", "space_group": "P-6m2", "cell": {"a": 4.992, "c": 9.378}, "sites": [["Li", "1a", 0, 0, 0], ["Ba", "2h", "1/3", "2/3", 0.2504], ["Au", "1f", "2/3", "1/3", 0.5], ["Bi", "1b", 0, 0, 0.5], ["Bi", "1e", "2/3", "1/3", 0]]}}, "values": {"formation_energy_eV_per_atom": -0.973, "energy_above_hull_meV_per_atom": 3, "cohesive_energy_eV_per_atom": 3.47, "band_gap_eV": 0.0, "states_at_fermi_level_per_eV_per_atom": 0.02, "unenhanced_sommerfeld_coefficient_mJ_per_K2_per_mol_of_atoms": 0.05, "density_g_per_cm3": 7.63, "volume_Å3_per_atom": 32.52, "magnetic_order": "none", "formation_energy_with_spin_orbit_eV_per_atom": -0.956, "band_gap_with_spin_orbit_eV": 0.06, "dimensions_of_bonding": 3, "is_polar": false, "nearest_neighbours_Å": {"Au–Bi": 2.85, "Li–Bi": 2.85, "Ba–Au": 3.66}, "neighbours": {"Li": "3 Bi at 2.85 Å and 6 Ba at 3.68 Å", "Ba": "3 Au at 3.66 Å, 6 Bi (3 at 3.66 and 3 at 3.68 Å) and 3 Li at 3.68 Å", "Au": "3 Bi at 2.85 Å and 6 Ba at 3.66 Å", "Bi1": "3 Au at 2.85 Å and 6 Ba at 3.66 Å", "Bi2": "3 Li at 2.85 Å and 6 Ba at 3.68 Å"}, "lowest_mixture_of_other_formulas": [{"formula": "BaAuBi", "space_group": "P6_3/mmc", "share_of_atoms": 0.5, "formation_energy_eV_per_atom": -0.918}, {"formula": "LiBaBi", "space_group": "P6_3/mmc", "share_of_atoms": 0.5, "formation_energy_eV_per_atom": -1.034, "structure_is_by_analogy": true}], "energy_above_that_mixture_meV_per_atom": 3}, "notes_on_the_results": {"notes": ["No moments survive from a start with parallel spins.", "It has no gap, as the valence and conduction bands overlap, by at least 0.28 eV."], "on_the_method": {"known_error": "On compounds with a large volume per atom in our tests, it missed measured formation enthalpies by 0.06 eV per atom and volumes by 1.7% on average. Its competing phases and elements may have used any of our builds. Put on one zero, their energies agreed within 0.13 meV per atom in nine of ten, but about one magnetic run in fifty ended in another state."}}, "run_times": {"relaxation_and_ground_state": ["The learned potential PET-MAD, first guess at the structure, which DFT may not use (6 atoms): 15 s on 4 vCPUs (AMD EPYC).", "Our DFT code, r²SCAN+rVV10 single point, 4 runs (6 atoms): from 9 s (196 k-points, light settings) to 23 s (600 k-points) on 4 vCPUs (Intel Xeon), summing to 61 s.", "Our DFT code, r²SCAN+rVV10 relaxation (6 atoms, 256 k-points, 5 steps): 35 s on 4 vCPUs (Intel Xeon).", "Our DFT code, r²SCAN+rVV10 single point with band energies, 2 runs (6 atoms, 320 k-points): 13 s (bands at 108 k-points) and 13 s (bands at 308 k-points) on 16 vCPUs (Intel Xeon).", "Our DFT code, r²SCAN+rVV10 single point with band energies (6 atoms, 320 k-points, bands at 12 k-points): 17 s on 4 vCPUs (Intel Xeon).", "Our DFT code, r²SCAN+rVV10 single point with density of states (6 atoms, 144 k-points, 1,152-point k-mesh for the density of states): 20 s on 4 vCPUs (Intel Xeon).", "Our DFT code, r²SCAN+rVV10+SOC single point with density of states (6 atoms, 144 k-points, 1,152-point k-mesh for the density of states): 81 s on 16 vCPUs (Intel Xeon).", "Our DFT code, r²SCAN+rVV10+SOC single point with band energies, 2 runs (6 atoms, 144 k-points): 17 s (with a search for the band edges over many further k-points) and 19 s (bands at 9 k-points) on 16 vCPUs (Intel Xeon).", "Together these used 48 vCPU-minutes."]}}